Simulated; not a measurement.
{"property": "capture of carriers at a defect's level", "host": "β-Si₃N₄", "formula": "Si3N4", "space_group": "P6_3/m", "defect": "Ge on a site of Si next to Hf on a site of Si", "symbol": "Ge_Si–Hf_Si", "level": "(-1/-2)", "method": "Every value is calculated by DFT, and not measured, in our plane-wave PAW DFT code. Each is under its method's name: the screened hybrid HSE06; DD-r²SCAN, which is r²SCAN with a share of 1/ε∞ = 0.248 of unscreened exact exchange; the middle-range hybrid HISS; or plain r²SCAN, whose gap is too narrow. The cell has 168 sites, on r²SCAN's lattice, with one mean-value k-point and smooth cutoffs centred on 480 eV (HSE06 and HISS) and 510 eV (DD-r²SCAN and r²SCAN). Each charge's start came from a search of many sites, shapes and spins in r²SCAN and HSE06, on an earlier build. HSE06 relaxed those starts. To find two states that a downhill path joins, one charge's structure is then given the other charge and relaxed. Each method relaxed both states at those spins, and followed each along the line through the minima, with closed shells kept unpolarised. Lower electronic states were searched for at both minima's structures, and not at the other points. The points take a looser SCF tolerance than the default, which moved a test's energy by under 0.2 meV. Where the carrier leaves its orbital on the defect, the difference of the two curves is extended as a straight line. Levels have Kumagai and Oba's correction (Phys. Rev. B 89, 195205), and count from that method's own band edges. The ions beyond the cell are added, as a second vibration that a point charge displaces, to the relaxation energies, Huang–Rhys factors, light, barriers and cross-sections. Cross-sections follow Alkauskas, Yan and Van de Walle (Phys. Rev. B 90, 075202), on each method's anharmonic curves. All take HSE06's electron–phonon coupling with the bands within 26 meV of the edge, uncorrected for the cell's charge, and a point charge's Sommerfeld factor at HSE06's harmonic mean mass. That analysis is by our own code. There is no spin–orbit coupling, dispersion term, vibrational entropy or narrowing of the gap by vibrations.", "lab_check": {"result": "This kind missed most of the marks that were set before it was compared with measurements. Only its levels passed. The figures are HSE06's, mostly for Si, Ge and GaN, and no gate oxide or silicon nitride was checked.", "levels": "Passed in HSE06 and DD-r²SCAN, and missed in the other two. 55 of 57 were found, and missed by 0.13 eV on average (10% of the gap), and by up to 0.67. DD-r²SCAN's missed by 0.13, HISS's by 0.18 and r²SCAN's by 0.28. Differences within a host missed by 0.14 eV, which is 90% of their mean size, though those over 0.2 eV had the right sign in 93% of pairs. The only three in oxides (Ga₂O₃ and ZnO) were all about 0.4 eV too shallow (34 to 71% of their depth). HSE06's gaps of GaN and AlN are 8% too narrow, and the other hybrids' 5 to 16% too wide. Oxides' gaps may be further off.", "relaxation_energies": "Missed. 20 were too large by 0.17 eV on average (53% of the measured mean), as an offset and not a factor, and the other hybrids' were larger still. In GaN about 0.07 eV of that comes from how the measured ones are defined. Changes within a host were good to 28%, and those over 0.1 eV had the right sign in 96% of pairs. Ten phonon energies were 37% too low, largely as they leave out the ions beyond the cell.", "light": "Missed. All 16 energies were too low, by 0.45 eV on average (17%; DD-r²SCAN's missed by 12% and HISS's by 11%) and by up to 1.3 in ZnO, though changes over 0.2 eV within a host all had the right sign. Ten widths in GaN were within 11% on average, but their order was unreliable.", "cross_sections": "Missed badly. 30 of 44 got a value. The 16 that release under three times their relaxation energy were off by a median factor of 10, and by up to 10⁵. The other 14 were off by a median factor of about 6,000, and by up to 10¹⁰ or more, nearly all too low, as were all 7 at attractive centres.", "barriers": "Missed. The cross-sections' own had a value for only 11, which missed by 0.02 eV on average, or as much as their size. Of the 16 classical barriers on the curves, 8 were under 0.1 eV, and the rest were 0.12 to 2.3 eV. So a high barrier or a small cross-section here doesn't show that the real capture is slow."}, "known_error": "A random sample, of 69 levels of 25 defects, was repeated in HSE06 in a cell about twice as large, at one k-point. In gaps over 2 eV the levels moved by 0.3% of the gap on average, the relaxation energies by 1.5% of their mean and the barriers by 5% of theirs. In narrower gaps those were 1.3%, 7% and 27%, the last mostly in a few cases. Cross-sections typically moved under twofold, but at worst by over 10⁵ (in Ge). By the later, fuller set of those repeats, about one in nine distances between the minima, and one in seven Huang–Rhys factors, moved by 10% or more. Searching 26 crossings in all coordinates changed their barriers by about 20% of their mean, and lowered 5 by over 0.1 eV. In a small cell, VASP's HSE06 repeated 172 sums of the two relaxation energies to 0.3% of their mean in the wider gaps, and to 0.5% in the narrower. In one more it ended in another electronic state, and was 55% higher. A barrier that rests on an extended curve is rough. Searching 61 defects again, with three times the random moves, found a lower state at 7 of their 183 stable charges (4%).", "definitions": "Q is the mass-weighted distance along the straight line from the higher charge's minimum (x = 0) to the lower's (x = 1). A charge's relaxation energy is its energy at the other's structure above its own minimum. Its phonon energy is from the cell's curvature along Q about that minimum, and its Huang–Rhys factor counts the phonons in its relaxation. A barrier on the curves is the least classical energy at which the two states meet, with the carrier at its band's edge. Tunnelling or a crossing off the line can make a real activation energy far lower, and a repulsive centre's field adds to it. Marcus's is (released − λ)²/4λ, for the mean relaxation energy λ, where the two are within twofold. A capture is inverted if it releases more than the final charge's relaxation energy. Light's energies are vertical ones, between the level and that band's edge. They're given where they lie in the gap and both charges keep the carrier on the defect, and don't show that it glows. A width is at half height, for a Gaussian. It takes one vibration along the line for all those in the cell, and so is narrower than they would give wherever soft and stiff ones both take part. A cross-section is for direct capture by many phonons alone, into one final structure, and is the coefficient over √(3kT/m), with the density-of-states mass. It leaves out capture through excited or hydrogen-like states, other vibrations, Auger capture and light, so a real one can be far larger. The carrier is taken to be in its band, though many oxides trap holes by themselves. A host's atom between the sites, with an empty site beside it, has sometimes just swung aside by about 1 Å, with its bonds whole. A small v is a vacancy.", "notes_with_values_in_HSE06_unless_they_name_another_method": ["Some of these results are doubtful; see the notes after them."], "band_gap_eV": {"HSE06": 5.77, "DD-r²SCAN": 6.95, "HISS": 6.62, "r²SCAN": 4.99}, "level_above_valence_band_eV": {"HSE06": 2.92, "DD-r²SCAN": 3.62, "HISS": 3.59, "r²SCAN": 2.3}, "distance_between_the_minima_u½Å": {"HSE06": 15.67, "DD-r²SCAN": 15.89, "HISS": 16.05, "r²SCAN": 15.43}, "longest_move_of_an_atom_Å": {"HSE06": 1.08, "DD-r²SCAN": 1.1, "HISS": 1.11, "r²SCAN": 1.07}, "part_of_each_relaxation_energy_from_ions_beyond_the_cell_eV": 0.21, "states": [{"charge": -1, "net_spin_μB": 1, "structure_in_HSE06": "One Hf lies on a 4-fold site of Si, with 5 N at 1.97 to 2.84 Å. One Ge lies between the sites, with 3 N at 1.80 to 1.85 Å. A 4-fold site of Si is empty, 2.76 Å from the Hf and 1.35 Å from the Ge. Those two atoms are 3.22 Å apart.", "relaxation_energy_eV": {"HSE06": 1.44, "DD-r²SCAN": 1.57, "HISS": 1.67, "r²SCAN": 1.32}, "phonon_energy_meV": {"HSE06": 22, "DD-r²SCAN": 22, "HISS": 23, "r²SCAN": 21}, "Huang_Rhys_factor": {"HSE06": 59.0, "DD-r²SCAN": 63.0, "HISS": 66.0, "r²SCAN": 54.0}}, {"charge": -2, "net_spin_μB": 0, "structure_in_HSE06": "One Hf lies between the sites, with 6 N at 1.92 to 2.71 Å. One Ge lies between the sites, with 3 N at 1.92 to 2.05 Å. A 4-fold site of Si is empty, 1.85 Å from the Hf and 1.87 Å from the Ge. A 4-fold site of Si is empty, 1.27 Å from the Hf and 3.58 Å from the Ge. The two empty sites are 2.91 Å apart. Those two atoms are 2.97 Å apart.", "relaxation_energy_eV": {"HSE06": 1.36, "DD-r²SCAN": 1.4, "HISS": 1.45, "r²SCAN": 1.27}, "phonon_energy_meV": {"HSE06": 18, "DD-r²SCAN": 18, "HISS": 18, "r²SCAN": 18}, "Huang_Rhys_factor": {"HSE06": 67.0, "DD-r²SCAN": 68.0, "HISS": 71.0, "r²SCAN": 62.0}}], "electron_capture": {"reaction": "Ge_Si–Hf_Si(-1) + e⁻ → Ge_Si–Hf_Si(-2)", "centre": "repulsive", "energy_released_eV": {"HSE06": 2.84, "DD-r²SCAN": 3.33, "HISS": 3.04, "r²SCAN": 2.69}, "barrier_on_the_curves_eV": {"DD-r²SCAN": "over 2.5"}, "Marcus's_barrier_eV": {"HSE06": 0.37, "DD-r²SCAN": 0.57, "HISS": 0.35, "r²SCAN": 0.37}, "emitted_light_eV": {"HSE06": 1.48, "DD-r²SCAN": 1.93, "HISS": 1.58, "r²SCAN": 1.42}, "its_width_at_0_K_eV": {"HSE06": 0.4, "DD-r²SCAN": 0.41, "HISS": 0.41, "r²SCAN": 0.4}, "absorbed_light_that_frees_the_carrier_eV": {"HSE06": 4.28, "DD-r²SCAN": 4.9, "HISS": 4.71, "r²SCAN": 4.01}, "direct_multiphonon_cross_section_at_300_K_cm²": {"HSE06": "under 1e-24", "DD-r²SCAN": "under 1e-24", "HISS": "under 1e-24", "r²SCAN": 2.2e-24}, "in_HSE06": {"coupling_eV_per_u½Å": 0.0024, "coupling_taken_at": "Ge_Si–Hf_Si(-2)", "Sommerfeld_factor_at_300_K": 0.0019}}, "hole_capture": {"reaction": "Ge_Si–Hf_Si(-2) + h⁺ → Ge_Si–Hf_Si(-1)", "centre": "attractive", "energy_released_eV": {"HSE06": 2.92, "DD-r²SCAN": 3.62, "HISS": 3.59, "r²SCAN": 2.3}, "barrier_on_the_curves_eV": {"DD-r²SCAN": "not found, as too few points count", "HISS": "not found, as too few points count"}, "Marcus's_barrier_eV": {"HSE06": 0.41, "DD-r²SCAN": 0.77, "HISS": 0.66, "r²SCAN": 0.19}, "emitted_light_eV": {"HSE06": 1.48, "DD-r²SCAN": 2.05, "HISS": 1.92, "r²SCAN": 0.98}, "its_width_at_0_K_eV": {"HSE06": 0.4, "DD-r²SCAN": 0.4, "HISS": 0.4, "r²SCAN": 0.4}, "absorbed_light_that_frees_the_carrier_eV": {"HSE06": 4.29, "DD-r²SCAN": 5.02, "HISS": 5.04, "r²SCAN": 3.57}, "doubts_on_the_cross_section": "With the coupling at Ge_Si–Hf_Si(-2) instead, HSE06 gives 1.4e-21 cm². An attractive centre often captures much faster through its hydrogen-like states.", "direct_multiphonon_cross_section_at_300_K_cm²": {"HSE06": 7.4e-20, "r²SCAN": 1e-16}, "in_HSE06": {"coupling_eV_per_u½Å": 0.0048, "coupling_taken_at": "Ge_Si–Hf_Si(-1)", "Sommerfeld_factor_at_300_K": 41.0, "coefficient_at_300_K_cm³_per_s": 8.5e-13, "cross_section_cm²": {"150 K": 1e-19, "450 K": 8.3e-20}, "its_activation_energy_near_300_K_eV": 0.0}}, "agreement_between_methods": {"the_level_lies": {"in the gap's upper half": "HSE06, DD-r²SCAN and HISS", "in the gap's lower half": "r²SCAN"}, "the_lower_barrier_on_the_curves_is": {"the electron's": "HSE06", "the hole's": "r²SCAN"}, "the_electron's_capture_is": {"inverted": "HSE06, DD-r²SCAN, HISS and r²SCAN"}, "the_hole's_capture_is": {"inverted": "HSE06, DD-r²SCAN, HISS and r²SCAN"}, "range_of_λ_among_the_hybrids_as_percent_of_its_mean": 11}, "atoms_in_HSE06": {"orbital_that_takes_the_carrier": "By Löwdin's projections at x = 0.5 and one k-point, which can make like atoms differ, it has 55% on Ge1 (mostly p), 11% on N4 (mostly p), 9% on N3 (mostly p) and 6% on N1 (mostly p), and 2% on the half of the atoms that is furthest from the defect.", "bonds_and_near_distances_that_change_most_Å_from_-1_to_-2": ["N4–Hf1 3.415 → 2.387", "N7–Hf1 2.028 → 3.017", "N2–Hf1 3.127 → 2.174", "N9–Hf1 3.565 → 2.705", "N8–Hf1 2.844 → 3.455", "N4–Ge1 1.845 → 2.054"], "columns": "atom | place at x = 0, in Å from the defect's middle | move to x = 1, in Å | moments at x = 0 and 1, in μB | Bader charges likewise", "nearest_atoms": ["Hf1 | 0.42 0.31 -1.88 | 0.46 -0.27 0.94 | 0.02 0.00 | 2.49 2.50", "Ge1 | -0.79 -0.49 1.00 | -0.46 -0.24 -0.02 | 0.48 0.00 | 1.63 1.15", "N1 | -0.77 0.69 -0.36 | -0.11 -0.12 -0.02 | 0.07 0.00 | -1.95 -1.96", "N2 | 2.01 0.90 0.75 | 0.03 0.01 -0.06 | 0.00 0.00 | -2.30 -2.26", "N3 | -0.67 0.59 2.48 | -0.05 -0.01 -0.10 | 0.08 0.00 | -2.15 -2.22", "N4 | 0.61 -1.69 0.88 | -0.03 0.05 -0.15 | 0.12 0.00 | -2.14 -2.21", "N5 | 2.28 0.98 -2.11 | -0.07 0.00 -0.05 | 0.00 0.00 | -2.23 -2.24", "N6 | 0.57 -1.69 -2.00 | 0.02 -0.04 0.00 | 0.00 0.00 | -2.22 -2.26", "N7 | -0.56 0.68 -3.61 | 0.06 0.02 0.08 | 0.00 0.00 | -2.22 -2.31", "N8 | 0.56 3.15 -2.01 | 0.02 0.14 -0.05 | 0.00 0.00 | -2.38 -2.39", "N9 | 3.42 -1.14 -0.60 | -0.09 0.04 -0.06 | 0.00 0.00 | -2.40 -2.38"]}, "curves_in_HSE06": {"columns": "x | Q in u½Å | the cell's energy in eV above its own minimum, of Ge_Si–Hf_Si(-1) | of Ge_Si–Hf_Si(-2). Brackets mark a point that the curve leaves out, as one charge's electrons are changing their state there or before it, and a dash one that wasn't obtained.", "points": ["-0.35 | -5.44 | 2.640 | 4.622", "-0.27 | -4.23 | 1.435 | 3.259", "-0.19 | -2.96 | 0.632 | 2.266", "-0.12 | -1.84 | 0.219 | 1.675", "0.00 | 0.00 | 0.000 | 1.157", "0.10 | 1.57 | 0.112 | 1.014", "0.20 | 3.13 | 0.370 | 1.019", "0.30 | 4.70 | 0.668 | 1.064", "0.40 | 6.27 | 0.923 | 1.068", "0.50 | 7.83 | 1.085 | 0.982", "0.60 | 9.40 | 1.147 | 0.798", "0.70 | 10.97 | 1.136 | 0.549", "0.80 | 12.53 | 1.105 | 0.288", "0.90 | 14.10 | 1.116 | 0.083", "1.00 | 15.67 | 1.234 | 0.000", "1.13 | 17.78 | 1.662 | 0.191", "1.23 | 19.34 | 2.229 | 0.626", "1.34 | 20.99 | (3.058) | 1.424", "1.44 | 22.64 | – | 2.626"]}, "repeats": {"HSE06_in_84_sites_at_one_k_point": {"level_above_valence_band_eV": 2.8, "distance_u½Å": 15.0, "relaxation_energies_eV": [1.28, 1.43], "barriers_eV": {"electron": 1.69, "hole": 1.87}, "sum_of_that_cell's_own_two_relaxation_energies_at_those_structures_eV": {"HSE06 in our DFT code": 2.202, "HSE06 in VASP 6.6.1, at 600 eV": 2.214}}}, "host_crystal": {"primitive_cell_Å": ["0.0000 0.0000 -2.9061", "3.8027 -6.5865 0.0000", "-7.6055 0.0000 0.0000"], "supercell_matrix": [[0, 2, 1], [0, 1, -1], [-4, -1, 0]], "nearest_image_Å": 13.2, "means_over_directions_in_r²SCAN": {"optical_permittivity": 4.02, "static_permittivity": 7.75, "mean_longitudinal_optical_phonon_meV": 130}, "masses_of_one_band_and_valley_in_HSE06": {"electron": {"density_of_states": 0.71, "harmonic_mean": 0.47}, "hole": {"density_of_states": 1.0, "harmonic_mean": 0.96}}}, "notes_on_the_results": {"notes_with_values_in_HSE06_unless_they_name_another_method": ["This Ge_Si–Hf_Si(-1) lies 1.15 eV above the lowest that was found at that charge, and so is metastable. The level between the two charges' lowest states is at 4.08 eV from the valence band's edge.", "In Ge_Si–Hf_Si(-1), Ge has left its site.", "Ge_Si–Hf_Si(-1) is never the lowest charge (a negative U), by at least 0.30 eV: 0 and -2 are equal at 4.38 eV from the valence band's edge.", "In Ge_Si–Hf_Si(-2), Hf has left its site.", "In Ge_Si–Hf_Si(-2), Ge has left its site.", "In HSE06, DD-r²SCAN, HISS and r²SCAN an atom moves by over 0.6 Å, so one straight vibration describes the change only roughly.", "In DD-r²SCAN the bound on the electron's barrier holds only on this straight line. Two parabolas with the mean relaxation energy would cross at under half that height, so a bent path may be far lower."]}, "run_times": ["HSE06 relaxation and search for lower electronic states in our DFT code, 4 runs (168 atoms): 18 to 28 s each on one H100.", "HSE06 in our DFT code: both charges' relaxations, the points of both curves, and the searches for lower electronic states, 2 runs (84 to 168 atoms): 134 to 189 s each on one H100.", "HSE06 relaxation of the perfect supercell, and band edges in the primitive cell, in our DFT code, 2 runs (84 to 168 atoms): 14 to 27 s each on one H200.", "HSE06 electron–phonon couplings with the band edges in our DFT code (168 atoms): 95 s on one H100.", "DD-r²SCAN in our DFT code: both charges' relaxations, the points of both curves, and the searches for lower electronic states (168 atoms): 217 s on one H100.", "DD-r²SCAN relaxation of the perfect supercell, and band edges in the primitive cell, in our DFT code (168 atoms): 17 s on one H200.", "HISS in our DFT code: both charges' relaxations, the points of both curves, and the searches for lower electronic states (168 atoms): 228 s on one H100.", "HISS relaxation of the perfect supercell, and band edges in the primitive cell, in our DFT code (168 atoms): 37 s on one H200.", "r²SCAN in our DFT code: both charges' relaxations, the points of both curves, and the searches for lower electronic states (168 atoms): 1,244 s on 32 vCPUs (Intel Xeon Platinum 8488C).", "r²SCAN relaxation of the perfect supercell, and band edges in the primitive cell, in our DFT code (168 atoms): 12 s on 32 vCPUs (AMD EPYC)."]}